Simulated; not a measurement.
{"material": "amorphous Si₇₂Y₂₈ oxynitride with 42% N", "family": "silicate glasses and oxynitrides", "design": {"base": "Si", "second": "Y", "second_percent": 28, "third": null, "third_percent": 0, "fourth": null, "fourth_percent": 0, "nitrogen": 42}, "nominal_atomic_percent": {"N": 25.45, "O": 35.14, "Si": 28.38, "Y": 11.04}, "method": "One cell of this glass, which learned potentials quenched from the melt and DFT then relaxed. One cell's values scatter about the glass's. Springs kept the hot anions from pairing. So fast a quench leaves more disorder than a real glass has, and the composition may really crystallise or unmix. VASP then calculated the cells in r²SCAN+rVV10 at one k-point, without spin. A cell counts as relaxed if no force is over 0.15 eV/Å. A learned potential proposes how the ions follow a strain or a field, and directions in which it slides are pinned. That can leave one cell's modulus a fifth too high. The moduli are Voigt's averages, an upper bound. Neighbours are counted within 1.32 times the cation's usual distance to its three nearest anions, and their means are over the cations. The mean bond length averages each kind of bond's median. The formation energy is from the elements' crystals and molecules, whose runs had their own cutoff and k-meshes, with no correction. The electrons' responses are plain r²SCAN's. The spectrum is of independent electrons on a finer mesh, with the empty bands raised by HSE06's shift. Tauc's line is fitted where α is 30,000 to 200,000 per cm, and no gap is given where it ends well below the cells' lowest transitions. The index is at 633 nm, from ε∞ in a finite field, with that spectrum's dispersion.", "check_against_measurements": {"summary": "Against measurements on dense films and bulk glasses of oxides and oxynitrides, this method's mean error, and its root-mean-square error in a change, were: density 1% low and 5% (45 cases); Young's modulus 18% low and 21% (29 cases); index 1% high and 3% (34 cases); dielectric constant κ 3% low and 37% (76 cases); Tauc gap 13% low and 23% (31 cases, and 1 with no value). Over amorphous materials of all sorts, they were 1% high and 2% for 50 bond lengths, and 1% high and 13% for 53 coordination numbers. No formation energy or thermal conductivity was compared.", "properties": {"density": {"bar": "met", "least_change_taken_as_resolved": "12%"}, "Young's modulus": {"bar": "missed, with an error in a change of 21% (23% among films), against a bar of 11% and 64% for predicting no change", "least_change_taken_as_resolved": "26%"}, "refractive index": {"bar": "missed, with an error in a change of 4.1% among films, against a bar of 3.5% and 19% for predicting no change", "least_change_taken_as_resolved": "7%"}, "dielectric constant κ": {"bar": "missed, with an error in a change of 37% (45% among films), against a bar of 15% and 90% for predicting no change", "least_change_taken_as_resolved": "45%"}, "Tauc gap": {"bar": "missed, with an error in a change of 23%, against a bar of 9% and 39% for predicting no change", "least_change_taken_as_resolved": "26%"}, "mean bond length": {"bar": "missed, with an error in a change of 2.7% among films, against a bar of 2% and 22% for predicting no change", "least_change_taken_as_resolved": "4%"}, "mean coordination number": {"bar": "missed, with an error in a change of 13% (15% among films), against a bar of 10% and 69% for predicting no change", "least_change_taken_as_resolved": "17%"}}}, "atoms_in_the_cell": {"N": 25, "O": 35, "Si": 28, "Y": 11}, "density_g_per_cm3": 3.584, "youngs_modulus_gpa": 136.395, "mean_coordination": 4.718, "mean_bond_length_angstrom": 1.963, "formation_energy_ev_per_atom": -2.381, "static_dielectric_constant": 9.791, "refractive_index": 1.879, "tauc_gap_ev": 4.718, "bulk_modulus_gpa": 89.668, "shear_modulus_gpa": 54.712, "electronic_dielectric_constant": 3.44, "hse06_gap_between_levels_at_gamma_ev": 4.422, "failures": [], "structure_from_the_learned_potential": {"cubic_cell_side_angstrom": 10.757, "positions_angstrom": {"N": [[9.399, 2.736, 3.371], [3.362, 2.187, 1.293], [3.22, 5.023, 1.278], [6.078, 7.986, 5.339], [4.321, 8.803, 8.921], [5.095, 0.926, 9.954], [3.62, 10.232, 0.622], [4.816, 8.447, 2.883], [7.347, 5.548, 6.385], [7.513, 10.419, 5.721], [1.066, 6.855, 4.984], [1.318, 1.447, 3.803], [6.127, 1.901, 4.597], [2.934, 7.651, 1.224], [9.232, 5.722, 4.543], [0.588, 5.421, 2.598], [1.971, 7.482, 7.294], [7.444, 4.14, 10.244], [7.758, 8.812, 3.404], [10.256, 4.468, 10.537], [5.535, 6.305, 0.441], [1.568, 9.873, 5.716], [2.728, 10.2, 3.132], [0.938, 9.331, 1.25], [9.172, 9.747, 1.184]], "O": [[8.188, 9.397, 9.382], [10.643, 10.066, 3.528], [5.48, 1.007, 7.189], [5.803, 3.5, 7.722], [5.232, 0.891, 2.269], [2.77, 0.393, 8.811], [3.459, 7.931, 5.065], [7.643, 0.613, 2.397], [2.945, 3.867, 4.507], [1.862, 4.807, 6.83], [0.227, 2.151, 0.497], [8.505, 6.667, 9.433], [5.926, 5.845, 8.788], [4.707, 3.795, 10.187], [2.186, 3.454, 9.958], [6.111, 5.589, 3.924], [0.407, 3.456, 5.302], [10.146, 7.672, 2.853], [1.683, 8.467, 9.576], [10.554, 10.313, 9.583], [0.251, 2.471, 8.569], [6.702, 8.99, 0.96], [9.8, 10.086, 7.165], [2.523, 2.233, 6.532], [8.299, 1.635, 7.285], [8.871, 5.832, 1.179], [6.876, 3.081, 2.342], [8.413, 1.101, 10.41], [4.895, 5.631, 6.343], [4.85, 10.372, 5.027], [3.263, 6.406, 9.598], [10.084, 1.154, 5.541], [0.401, 6.857, 0.221], [10.208, 6.233, 7.115], [8.627, 7.951, 6.066]], "Si": [[10.566, 6.399, 3.774], [10.378, 9.14, 2.221], [6.024, 5.032, 7.39], [3.787, 6.374, 0.434], [2.004, 8.275, 5.725], [6.041, 0.595, 5.727], [4.753, 8.795, 4.524], [4.466, 0.979, 0.806], [0.523, 3.138, 9.979], [6.046, 6.297, 5.378], [7.7, 9.763, 2.032], [8.879, 6.313, 6.045], [10.622, 2.21, 4.348], [1.361, 10.5, 4.148], [3.316, 3.622, 0.419], [5.931, 4.936, 10.222], [8.884, 0.432, 6.404], [1.474, 8.071, 0.403], [2.943, 7.778, 8.741], [9.128, 10.397, 10.34], [1.058, 6.183, 6.607], [3.514, 9.136, 2.016], [3.951, 10.319, 9.624], [1.945, 3.551, 5.764], [7.59, 8.839, 5.066], [10.574, 5.618, 1.119], [6.521, 1.637, 2.976], [8.696, 5.301, 10.306]], "Y": [[2.698, 5.743, 3.306], [7.792, 3.876, 4.329], [3.602, 1.644, 3.835], [6.597, 7.124, 2.36], [3.917, 2.274, 8.24], [9.965, 8.358, 8.495], [8.862, 2.645, 1.248], [0.849, 0.606, 7.618], [6.465, 8.057, 9.711], [7.03, 1.93, 8.892], [1.528, 0.687, 1.388]]}}, "structure_relaxed_by_dft": {"cubic_cell_side_angstrom": 10.741, "positions_angstrom": {"N": [[9.367, 2.74, 3.374], [3.358, 2.172, 1.305], [3.235, 5.011, 1.291], [6.07, 7.974, 5.307], [4.32, 8.783, 8.9], [5.089, 0.912, 9.937], [3.614, 10.209, 0.619], [4.808, 8.41, 2.863], [7.318, 5.537, 6.375], [7.494, 10.397, 5.73], [1.05, 6.836, 4.979], [1.305, 1.45, 3.79], [6.119, 1.895, 4.602], [2.93, 7.632, 1.213], [9.185, 5.732, 4.516], [0.59, 5.404, 2.585], [1.982, 7.455, 7.274], [7.437, 4.13, 10.213], [7.779, 8.81, 3.408], [10.249, 4.468, 10.512], [5.538, 6.294, 0.452], [1.566, 9.855, 5.712], [2.727, 10.194, 3.122], [0.946, 9.307, 1.252], [9.167, 9.756, 1.18]], "O": [[8.182, 9.388, 9.368], [10.636, 10.038, 3.526], [5.467, 0.992, 7.193], [5.766, 3.499, 7.71], [5.228, 0.876, 2.275], [2.763, 0.392, 8.794], [3.446, 7.916, 5.033], [7.639, 0.628, 2.391], [2.934, 3.876, 4.487], [1.873, 4.786, 6.84], [0.212, 2.146, 0.484], [8.51, 6.656, 9.393], [5.909, 5.846, 8.78], [4.703, 3.784, 10.177], [2.184, 3.447, 9.957], [6.053, 5.571, 3.913], [0.401, 3.464, 5.303], [10.127, 7.649, 2.824], [1.686, 8.458, 9.543], [10.547, 10.32, 9.569], [0.268, 2.485, 8.534], [6.705, 8.973, 0.971], [9.781, 10.06, 7.158], [2.541, 2.216, 6.489], [8.288, 1.64, 7.272], [8.841, 5.835, 1.159], [6.849, 3.089, 2.344], [8.387, 1.112, 10.392], [4.861, 5.645, 6.346], [4.846, 10.35, 5.012], [3.252, 6.381, 9.582], [10.077, 1.145, 5.535], [0.394, 6.855, 0.199], [10.191, 6.19, 7.104], [8.604, 7.931, 6.088]], "Si": [[10.542, 6.376, 3.754], [10.363, 9.124, 2.212], [5.995, 5.032, 7.383], [3.791, 6.358, 0.434], [1.996, 8.257, 5.712], [6.026, 0.59, 5.728], [4.746, 8.777, 4.496], [4.464, 0.966, 0.807], [0.524, 3.141, 9.956], [6.014, 6.29, 5.364], [7.701, 9.758, 2.038], [8.856, 6.294, 6.038], [10.599, 2.215, 4.348], [1.363, 10.487, 4.147], [3.319, 3.608, 0.435], [5.928, 4.928, 10.211], [8.87, 0.428, 6.397], [1.475, 8.059, 0.386], [2.949, 7.757, 8.718], [9.117, 10.397, 10.322], [1.06, 6.159, 6.6], [3.508, 9.115, 2.01], [3.945, 10.295, 9.606], [1.944, 3.547, 5.755], [7.585, 8.823, 5.066], [10.554, 5.623, 1.112], [6.509, 1.635, 2.98], [8.69, 5.287, 10.268]], "Y": [[2.725, 5.76, 3.294], [7.753, 3.86, 4.334], [3.594, 1.651, 3.846], [6.635, 7.096, 2.362], [3.895, 2.282, 8.232], [9.946, 8.328, 8.482], [8.838, 2.656, 1.245], [0.847, 0.598, 7.618], [6.459, 8.061, 9.706], [7.002, 1.926, 8.872], [1.511, 0.685, 1.384]]}}, "run_times": ["melt and quench on the learned potential PET-MAD-S 1.6 (with VASP's single points, to correct its pressure), 6 runs (99 to 104 atoms): 6,205 to 6,941 s each on 4 vCPUs (AMD EPYC).", "r²SCAN+rVV10 relaxation in VASP, 6 runs (99 to 104 atoms): 302 to 977 s each on 16 vCPUs (AMD EPYC).", "r²SCAN response to a field in VASP, 4 runs (99 to 104 atoms): 652 to 1,578 s each on 16 vCPUs (AMD EPYC, Intel Xeon).", "r²SCAN+rVV10 force constants in VASP, 4 runs (99 to 104 atoms): 373 to 733 s each on 16 vCPUs (AMD EPYC).", "r²SCAN+rVV10 elastic constants in VASP, 6 runs (99 to 104 atoms): 564 to 1,020 s each on 16 vCPUs (AMD EPYC, Intel Xeon).", "HSE06 levels in VASP, 4 runs (99 to 104 atoms): 190 to 262 s each on 16 vCPUs (AMD EPYC).", "r²SCAN optical spectrum in VASP, 4 runs (99 to 104 atoms): 603 to 682 s each on 16 vCPUs (AMD EPYC, Intel Xeon)."]}